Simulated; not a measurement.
{"formula": "SrIrPdGaSn", "space_group": "P4/nmm", "property": "Mössbauer parameters", "of": {"nucleus": "193Ir"}, "method": {"name": "r²SCAN", "program": "dft", "known_error": "These runs use's own PAW data, which differ from the ground state's."}, "notes": ["Spin–orbit coupling is left out, which can move the gradients at and beside Ir and Sn. In our tests it moved some heavy elements' by next to nothing, and Bi's in Bi₂Se₃ by over half."], "structure": {"origin_choice": 2, "cell": {"a": 4.418, "c": 10.798}, "sites": [["Sr", "2c", 0.25, 0.25, 0.2525], ["Ir", "2a", 0.75, 0.25, 0], ["Pd", "2c", 0.25, 0.25, 0.6168], ["Ga", "2b", 0.75, 0.25, 0.5], ["Sn", "2c", 0.25, 0.25, 0.8677]], "relaxed_in": "r²SCAN", "starting_structure": "a calculated one from the Open Quantum Materials Database"}, "values": {"sites": {"Ir": {"isomer_shift_mm_per_s": -0.85, "quadrupole_splitting_mm_per_s": 0.73, "Vzz_1e21_V_per_m2": 4.71, "asymmetry": 0, "Vzz_axis": "along c"}}}, "ground_state": {"method": "r²SCAN", "program": "dft", "energy_above_hull_meV_per_atom": 75, "magnetic_order": "none"}, "notes_on_the_results": {"notes": ["The parameters are for atoms at rest. Velocities are for the γ ray of 73 keV. The splitting has the sign of eQVzz, for the ground level's tabulated quadrupole moment Q of +751 mb (Stone, IAEA, INDC(NDS)-0833, 2021).", "By Löwdin's projections in the DFT code, Ir's d orbitals hold 8.18 electrons, and dxy + dx²−y² − (dxz + dyz)/2 − dz² is −0.18, with z along the axis of Vzz. These counts move charge from anions to cations, so they compare only between sites with like neighbours, and to about 0.03 electron. A positive imbalance makes Vzz more positive, but uneven p orbitals, which aren't counted, often outweigh it.", "The isomer shift is against Ir metal, from the density at the nucleus by a straight line that is fitted to the measured shifts of 7 sites. So few sites make the known error itself unsure, and five of them are complex ions, which we calculated in salts of our own choice."]}, "run_times": {"this_property": ["r²SCAN single point with electric field gradients (10 atoms, 1,960 k-points): 74 s on 4 vCPUs (Intel Xeon).", "r²SCAN single point with electric field gradients on a coarser k-mesh as a check (10 atoms, 864 k-points): 59 s on 4 vCPUs (Intel Xeon).", "r²SCAN single point (10 atoms, 384 k-points): 37 s on 4 vCPUs (Intel Xeon).", "Together these used 11 vCPU-minutes."]}}